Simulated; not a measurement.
{"formula": "Sn2MoO6", "space_group": "P4_2/mnm", "property": "band gap", "method": {"name": "HSE06, without phonons or spin–orbit coupling", "program": "dft", "known_error": "In our one test on a magnet of a 4d or 5d metal HSE06's gap was about 2 eV wider than the measured one, and in 44 magnetic insulators of 3d metals it missed by 0.7 eV on average."}, "notes": ["Whether the gap is direct is judged in the zone of the magnetic cell, which is twice as large as the crystal's primitive cell and folds its bands.", "Spin–orbit coupling, which is left out, may change this gap.", "An atomic sphere holds only a third to three quarters of a 4d or 5d ion's spin.", "The remaining notes are on the crystal's structure and ground state.", "The gap in r²SCAN+U may be too narrow, but a U on Mo or W can also open a gap in a crystal that is really a metal.", "r²SCAN+U can choose the wrong magnetic order, or give one to a crystal that really has none."], "caution": "Some of these results are doubtful; see the notes after them.", "values": {"band_gap_eV": 1.91, "gap_type": "direct", "least_direct_gap_eV": 1.91, "band_gap_with_spin_orbit_eV": null, "sizes_of_the_largest_moments_within_atomic_spheres_μB": {"Mo": 1.11}}, "structure": {"cell": {"a": 4.725, "c": 9.626}, "sites": [["Sn", "4e", 0, 0, 0.3329], ["Mo", "2a", 0, 0, 0], ["O", "4f", 0.3011, 0.3011, 0], ["O", "8j", 0.3061, 0.3061, 0.3344]], "relaxed_in": "r²SCAN+U (U = 2.7 eV on Mo)", "starting_structure": "a calculated one from the Alexandria database"}, "ground_state": {"method": "r²SCAN+U", "program": "dft", "energy_above_hull_meV_per_atom": 17, "band_gap_eV": 1.58, "band_gap_with_spin_orbit_eV": 1.59, "magnetic_order": "antiferromagnetic"}, "notes_on_the_results": {"notes": ["HSE06 can hold up moments and open a false gap in a compound of a 4d or 5d metal that is really a metal, as many ruthenates and molybdates are.", "HSE06 with spin–orbit coupling isn't set up here for magnets. The change that the coupling makes in r²SCAN+U would leave a gap of 1.91 eV, but what it does to this partly filled shell there needn't hold in HSE06."]}, "run_times": {"this_property": ["HSE06 single point with band energies, 2 runs (36 atoms, 45 k-points, bands at 2 k-points, spin-polarised): 5.9 to 10 min each on 32 vCPUs (Intel Xeon).", "PBEsol+U single point, 2 runs (36 atoms, 12 k-points, spin-polarised): 29 to 32 s each on 4 vCPUs (Intel Xeon).", "PBEsol+U search for the lowest filling of the orbitals (36 atoms, 12 k-points, spin-polarised, light settings): 2.0 min on 4 vCPUs (AMD EPYC).", "Together these used 8.8 vCPU-hours."]}}